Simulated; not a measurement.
{"series": "dissociative adsorption, as the crystal changes (reaction: Te(C₂H₅)₂(g) → TeC₂H₅* + C₂H₅*; face: (110); cover of the other sites: none; site: two bonded surface atoms)", "what_changes": "the crystal", "about": "These values are gathered from the members' own records, and the series may have further members that aren't given here. A pair of members is compared in the methods that have both. The methods disagree on it if two put it in opposite orders, each by more than any stated margin, and it's otherwise too close to tell if one is within that margin. Signs are counted likewise. A percentage is null where the mean size is within the margin. Agreement between methods doesn't show that they're right.", "quantities": [{"quantity": "the barrier from the lowest earlier minimum on the surface to the saddle, in eV", "methods_and_checks": ["Plane-wave PAW DFT on slabs in VASP 6.6.1, with no zero-point terms. A learned potential proposed the structures, r²SCAN+rVV10 converged them, and any other method is a single point on those. This sort of step missed our check against measurements. Against 3 measured activation energies of hydrides' and HCl's sticking on Si(001) and Ge(001), with zero-point terms added and the lowest of our mechanisms for each, r²SCAN+rVV10 was off by 0.33 eV on average (98% of their mean size), and too low in each. On the same structures the error was 0.26 eV (77%) in HSE06-D3(BJ), 0.21 eV (62%) in rev-vdW-DF2, 0.19 eV (57%) in RPBE. An apparent activation energy of sticking is only a rough measure of the saddle's energy from the gas. These checks, and any counts of repeated searches, are from calculations in our DFT code, another code. On our DFT code's structures for 81 cases, VASP's barriers and energies differed from that code's by a mean 0.016 eV in r²SCAN+rVV10 (1.4% of their mean size), by 0.009 eV or less in HSE06-D3(BJ) and RPBE (under 1%), and by 0.031 eV in rev-vdW-DF2 (3%). In the 38 quickest of 64 cases that were repeated whole, r²SCAN+rVV10's values differed by a median 0.013 eV (1%). But three of those searches ended with another path or site, and had values up to fourfold, or 1.5 eV, apart. RPBE has no dispersion term, so can put a state that dispersion binds, as it does a large adsorbed molecule, far too high. The methods' agreement is therefore also counted without it."], "members": [{"member": "AlAs, at two bonded surface atoms (bare Al and bare As)", "note": "In its lowest product a fragment is also bonded to a further atom of the surface, and other members may have missed such a form.", "r²SCAN+rVV10": 1.63, "HSE06-D3(BJ)": 1.87, "rev-vdW-DF2": 1.46, "RPBE": 1.6}, {"member": "GaP, at two bonded surface atoms (bare Ga and bare P)", "r²SCAN+rVV10": 1.9, "HSE06-D3(BJ)": 2.03, "rev-vdW-DF2": 1.74, "RPBE": 1.74}, {"member": "InP, at two bonded surface atoms (bare In and bare P)", "r²SCAN+rVV10": 1.91, "HSE06-D3(BJ)": 2.07, "rev-vdW-DF2": 1.79, "RPBE": 1.65}], "agreement": {"margin": 0.03, "all methods but RPBE": {"on_each_member's_sign": {"agree": 3, "disagree": 0}, "on_each_pair's_order": {"agree": 2, "disagree": 0, "too_close_to_tell": 1}}, "all methods": {"on_each_member's_sign": {"agree": 3, "disagree": 0}, "on_each_pair's_order": {"agree": 2, "disagree": 1}}, "HSE06-D3(BJ) against r²SCAN+rVV10": {"on_each_member's_sign": {"agree": 3, "disagree": 0}, "on_each_pair's_order": {"agree": 2, "disagree": 0, "too_close_to_tell": 1}, "mean_difference": 0.177, "mean_absolute_difference_as_percent_of_the_mean_size": 9.7, "mean_absolute_difference_in_changes_between_members_as_percent_of_their_mean_size": 39.3}, "rev-vdW-DF2 against r²SCAN+rVV10": {"on_each_member's_sign": {"agree": 3, "disagree": 0}, "on_each_pair's_order": {"agree": 2, "disagree": 0, "too_close_to_tell": 1}, "mean_difference": -0.15, "mean_absolute_difference_as_percent_of_the_mean_size": 8.3, "mean_absolute_difference_in_changes_between_members_as_percent_of_their_mean_size": 17.9}, "RPBE against r²SCAN+rVV10": {"on_each_member's_sign": {"agree": 3, "disagree": 0}, "on_each_pair's_order": {"agree": 2, "disagree": 0, "too_close_to_tell": 1}, "mean_difference": -0.15, "mean_absolute_difference_as_percent_of_the_mean_size": 8.3, "mean_absolute_difference_in_changes_between_members_as_percent_of_their_mean_size": 82.1}}}, {"quantity": "the largest rise on the whole way from the reactants to the products, any desorption included, in eV", "methods_and_checks": ["Plane-wave PAW DFT on slabs in VASP 6.6.1, with no zero-point terms. A learned potential proposed the structures, r²SCAN+rVV10 converged them, and any other method is a single point on those. This sort of step missed our check against measurements. Against 3 measured activation energies of hydrides' and HCl's sticking on Si(001) and Ge(001), with zero-point terms added and the lowest of our mechanisms for each, r²SCAN+rVV10 was off by 0.33 eV on average (98% of their mean size), and too low in each. On the same structures the error was 0.26 eV (77%) in HSE06-D3(BJ), 0.21 eV (62%) in rev-vdW-DF2, 0.19 eV (57%) in RPBE. An apparent activation energy of sticking is only a rough measure of the saddle's energy from the gas. These checks, and any counts of repeated searches, are from calculations in our DFT code, another code. On our DFT code's structures for 81 cases, VASP's barriers and energies differed from that code's by a mean 0.016 eV in r²SCAN+rVV10 (1.4% of their mean size), by 0.009 eV or less in HSE06-D3(BJ) and RPBE (under 1%), and by 0.031 eV in rev-vdW-DF2 (3%). In the 38 quickest of 64 cases that were repeated whole, r²SCAN+rVV10's values differed by a median 0.013 eV (1%). But three of those searches ended with another path or site, and had values up to fourfold, or 1.5 eV, apart. RPBE has no dispersion term, so can put a state that dispersion binds, as it does a large adsorbed molecule, far too high. The methods' agreement is therefore also counted without it."], "members": [{"member": "AlAs, at two bonded surface atoms (bare Al and bare As)", "note": "In its lowest product a fragment is also bonded to a further atom of the surface, and other members may have missed such a form.", "r²SCAN+rVV10": 1.63, "HSE06-D3(BJ)": 1.87, "rev-vdW-DF2": 1.46, "RPBE": 1.6}, {"member": "GaP, at two bonded surface atoms (bare Ga and bare P)", "r²SCAN+rVV10": 1.9, "HSE06-D3(BJ)": 2.03, "rev-vdW-DF2": 1.74, "RPBE": 1.74}, {"member": "InP, at two bonded surface atoms (bare In and bare P)", "r²SCAN+rVV10": 1.91, "HSE06-D3(BJ)": 2.07, "rev-vdW-DF2": 1.79, "RPBE": 1.65}], "agreement": {"margin": 0.03, "all methods but RPBE": {"on_each_member's_sign": {"agree": 3, "disagree": 0}, "on_each_pair's_order": {"agree": 2, "disagree": 0, "too_close_to_tell": 1}}, "all methods": {"on_each_member's_sign": {"agree": 3, "disagree": 0}, "on_each_pair's_order": {"agree": 2, "disagree": 1}}, "HSE06-D3(BJ) against r²SCAN+rVV10": {"on_each_member's_sign": {"agree": 3, "disagree": 0}, "on_each_pair's_order": {"agree": 2, "disagree": 0, "too_close_to_tell": 1}, "mean_difference": 0.177, "mean_absolute_difference_as_percent_of_the_mean_size": 9.7, "mean_absolute_difference_in_changes_between_members_as_percent_of_their_mean_size": 39.3}, "rev-vdW-DF2 against r²SCAN+rVV10": {"on_each_member's_sign": {"agree": 3, "disagree": 0}, "on_each_pair's_order": {"agree": 2, "disagree": 0, "too_close_to_tell": 1}, "mean_difference": -0.15, "mean_absolute_difference_as_percent_of_the_mean_size": 8.3, "mean_absolute_difference_in_changes_between_members_as_percent_of_their_mean_size": 17.9}, "RPBE against r²SCAN+rVV10": {"on_each_member's_sign": {"agree": 3, "disagree": 0}, "on_each_pair's_order": {"agree": 2, "disagree": 0, "too_close_to_tell": 1}, "mean_difference": -0.15, "mean_absolute_difference_as_percent_of_the_mean_size": 8.3, "mean_absolute_difference_in_changes_between_members_as_percent_of_their_mean_size": 82.1}}}, {"quantity": "the saddle's energy from the gas, in eV", "methods_and_checks": ["Plane-wave PAW DFT on slabs in VASP 6.6.1, with no zero-point terms. A learned potential proposed the structures, r²SCAN+rVV10 converged them, and any other method is a single point on those. This sort of step missed our check against measurements. Against 3 measured activation energies of hydrides' and HCl's sticking on Si(001) and Ge(001), with zero-point terms added and the lowest of our mechanisms for each, r²SCAN+rVV10 was off by 0.33 eV on average (98% of their mean size), and too low in each. On the same structures the error was 0.26 eV (77%) in HSE06-D3(BJ), 0.21 eV (62%) in rev-vdW-DF2, 0.19 eV (57%) in RPBE. An apparent activation energy of sticking is only a rough measure of the saddle's energy from the gas. These checks, and any counts of repeated searches, are from calculations in our DFT code, another code. On our DFT code's structures for 81 cases, VASP's barriers and energies differed from that code's by a mean 0.016 eV in r²SCAN+rVV10 (1.4% of their mean size), by 0.009 eV or less in HSE06-D3(BJ) and RPBE (under 1%), and by 0.031 eV in rev-vdW-DF2 (3%). In the 38 quickest of 64 cases that were repeated whole, r²SCAN+rVV10's values differed by a median 0.013 eV (1%). But three of those searches ended with another path or site, and had values up to fourfold, or 1.5 eV, apart. RPBE has no dispersion term, so can put a state that dispersion binds, as it does a large adsorbed molecule, far too high. The methods' agreement is therefore also counted without it."], "members": [{"member": "AlAs, at two bonded surface atoms (bare Al and bare As)", "note": "In its lowest product a fragment is also bonded to a further atom of the surface, and other members may have missed such a form.", "r²SCAN+rVV10": 0.07, "HSE06-D3(BJ)": 0.07, "rev-vdW-DF2": 0.0, "RPBE": 1.08}, {"member": "GaP, at two bonded surface atoms (bare Ga and bare P)", "r²SCAN+rVV10": 0.4, "HSE06-D3(BJ)": 0.31, "rev-vdW-DF2": 0.34, "RPBE": 1.37}, {"member": "InP, at two bonded surface atoms (bare In and bare P)", "r²SCAN+rVV10": 0.46, "HSE06-D3(BJ)": 0.39, "rev-vdW-DF2": 0.42, "RPBE": 1.38}], "agreement": {"margin": 0.03, "all methods but RPBE": {"on_each_member's_sign": {"agree": 2, "disagree": 0, "too_close_to_tell": 1}, "on_each_pair's_order": {"agree": 3, "disagree": 0}}, "all methods": {"on_each_member's_sign": {"agree": 2, "disagree": 0, "too_close_to_tell": 1}, "on_each_pair's_order": {"agree": 2, "disagree": 0, "too_close_to_tell": 1}}, "HSE06-D3(BJ) against r²SCAN+rVV10": {"on_each_member's_sign": {"agree": 3, "disagree": 0}, "on_each_pair's_order": {"agree": 3, "disagree": 0}, "mean_difference": -0.0533, "mean_absolute_difference_as_percent_of_the_mean_size": 17.2, "mean_absolute_difference_in_changes_between_members_as_percent_of_their_mean_size": 23.1}, "rev-vdW-DF2 against r²SCAN+rVV10": {"on_each_member's_sign": {"agree": 2, "disagree": 0, "too_close_to_tell": 1}, "on_each_pair's_order": {"agree": 3, "disagree": 0}, "mean_difference": -0.0567, "mean_absolute_difference_as_percent_of_the_mean_size": 18.3, "mean_absolute_difference_in_changes_between_members_as_percent_of_their_mean_size": 7.7}, "RPBE against r²SCAN+rVV10": {"on_each_member's_sign": {"agree": 3, "disagree": 0}, "on_each_pair's_order": {"agree": 2, "disagree": 0, "too_close_to_tell": 1}, "mean_difference": 0.967, "mean_absolute_difference_as_percent_of_the_mean_size": 311.8, "mean_absolute_difference_in_changes_between_members_as_percent_of_their_mean_size": 23.1}}}, {"quantity": "the adsorption energy, in eV", "methods_and_checks": ["Plane-wave PAW DFT on slabs in VASP 6.6.1, with no zero-point terms. A learned potential proposed the structures, r²SCAN+rVV10 converged them, and any other method is a single point on those. This sort of step missed our check against measurements. Against 3 measured activation energies of hydrides' and HCl's sticking on Si(001) and Ge(001), with zero-point terms added and the lowest of our mechanisms for each, r²SCAN+rVV10 was off by 0.33 eV on average (98% of their mean size), and too low in each. On the same structures the error was 0.26 eV (77%) in HSE06-D3(BJ), 0.21 eV (62%) in rev-vdW-DF2, 0.19 eV (57%) in RPBE. An apparent activation energy of sticking is only a rough measure of the saddle's energy from the gas. These checks, and any counts of repeated searches, are from calculations in our DFT code, another code. On our DFT code's structures for 81 cases, VASP's barriers and energies differed from that code's by a mean 0.016 eV in r²SCAN+rVV10 (1.4% of their mean size), by 0.009 eV or less in HSE06-D3(BJ) and RPBE (under 1%), and by 0.031 eV in rev-vdW-DF2 (3%). In the 38 quickest of 64 cases that were repeated whole, r²SCAN+rVV10's values differed by a median 0.013 eV (1%). But three of those searches ended with another path or site, and had values up to fourfold, or 1.5 eV, apart. RPBE has no dispersion term, so can put a state that dispersion binds, as it does a large adsorbed molecule, far too high. The methods' agreement is therefore also counted without it."], "members": [{"member": "AlAs, at two bonded surface atoms (bare Al and bare As)", "note": "In its lowest product a fragment is also bonded to a further atom of the surface, and other members may have missed such a form.", "r²SCAN+rVV10": -1.56, "HSE06-D3(BJ)": -1.8, "rev-vdW-DF2": -1.46, "RPBE": -0.52}, {"member": "GaP, at two bonded surface atoms (bare Ga and bare P)", "r²SCAN+rVV10": -1.5, "HSE06-D3(BJ)": -1.72, "rev-vdW-DF2": -1.4, "RPBE": -0.36}, {"member": "InP, at two bonded surface atoms (bare In and bare P)", "r²SCAN+rVV10": -1.45, "HSE06-D3(BJ)": -1.69, "rev-vdW-DF2": -1.37, "RPBE": -0.27}], "agreement": {"margin": 0.03, "all methods but RPBE": {"on_each_member's_sign": {"agree": 3, "disagree": 0}, "on_each_pair's_order": {"agree": 2, "disagree": 0, "too_close_to_tell": 1}}, "all methods": {"on_each_member's_sign": {"agree": 3, "disagree": 0}, "on_each_pair's_order": {"agree": 2, "disagree": 0, "too_close_to_tell": 1}}, "HSE06-D3(BJ) against r²SCAN+rVV10": {"on_each_member's_sign": {"agree": 3, "disagree": 0}, "on_each_pair's_order": {"agree": 2, "disagree": 0, "too_close_to_tell": 1}, "mean_difference": -0.233, "mean_absolute_difference_as_percent_of_the_mean_size": 15.5, "mean_absolute_difference_in_changes_between_members_as_percent_of_their_mean_size": 18.2}, "rev-vdW-DF2 against r²SCAN+rVV10": {"on_each_member's_sign": {"agree": 3, "disagree": 0}, "on_each_pair's_order": {"agree": 2, "disagree": 0, "too_close_to_tell": 1}, "mean_difference": 0.0933, "mean_absolute_difference_as_percent_of_the_mean_size": 6.2, "mean_absolute_difference_in_changes_between_members_as_percent_of_their_mean_size": 18.2}, "RPBE against r²SCAN+rVV10": {"on_each_member's_sign": {"agree": 3, "disagree": 0}, "on_each_pair's_order": {"agree": 3, "disagree": 0}, "mean_difference": 1.12, "mean_absolute_difference_as_percent_of_the_mean_size": 74.5, "mean_absolute_difference_in_changes_between_members_as_percent_of_their_mean_size": 127.3}}}, {"quantity": "the reaction energy, in eV", "methods_and_checks": ["Plane-wave PAW DFT on slabs in VASP 6.6.1, with no zero-point terms. A learned potential proposed the structures, r²SCAN+rVV10 converged them, and any other method is a single point on those. This sort of step missed our check against measurements. Against 3 measured activation energies of hydrides' and HCl's sticking on Si(001) and Ge(001), with zero-point terms added and the lowest of our mechanisms for each, r²SCAN+rVV10 was off by 0.33 eV on average (98% of their mean size), and too low in each. On the same structures the error was 0.26 eV (77%) in HSE06-D3(BJ), 0.21 eV (62%) in rev-vdW-DF2, 0.19 eV (57%) in RPBE. An apparent activation energy of sticking is only a rough measure of the saddle's energy from the gas. These checks, and any counts of repeated searches, are from calculations in our DFT code, another code. On our DFT code's structures for 81 cases, VASP's barriers and energies differed from that code's by a mean 0.016 eV in r²SCAN+rVV10 (1.4% of their mean size), by 0.009 eV or less in HSE06-D3(BJ) and RPBE (under 1%), and by 0.031 eV in rev-vdW-DF2 (3%). In the 38 quickest of 64 cases that were repeated whole, r²SCAN+rVV10's values differed by a median 0.013 eV (1%). But three of those searches ended with another path or site, and had values up to fourfold, or 1.5 eV, apart. RPBE has no dispersion term, so can put a state that dispersion binds, as it does a large adsorbed molecule, far too high. The methods' agreement is therefore also counted without it."], "members": [{"member": "AlAs, at two bonded surface atoms (bare Al and bare As)", "note": "In RPBE another of its products lies lower. In its lowest product a fragment is also bonded to a further atom of the surface, and other members may have missed such a form.", "r²SCAN+rVV10": -1.79, "HSE06-D3(BJ)": -2.1, "rev-vdW-DF2": -1.72, "RPBE": -0.5}, {"member": "GaP, at two bonded surface atoms (bare Ga and bare P)", "r²SCAN+rVV10": -2.02, "HSE06-D3(BJ)": -2.31, "rev-vdW-DF2": -1.87, "RPBE": -0.57}, {"member": "InP, at two bonded surface atoms (bare In and bare P)", "r²SCAN+rVV10": -1.91, "HSE06-D3(BJ)": -2.22, "rev-vdW-DF2": -1.78, "RPBE": -0.54}], "agreement": {"margin": 0.03, "all methods but RPBE": {"on_each_member's_sign": {"agree": 3, "disagree": 0}, "on_each_pair's_order": {"agree": 3, "disagree": 0}}, "all methods": {"on_each_member's_sign": {"agree": 3, "disagree": 0}, "on_each_pair's_order": {"agree": 2, "disagree": 0, "too_close_to_tell": 1}}, "HSE06-D3(BJ) against r²SCAN+rVV10": {"on_each_member's_sign": {"agree": 3, "disagree": 0}, "on_each_pair's_order": {"agree": 3, "disagree": 0}, "mean_difference": -0.303, "mean_absolute_difference_as_percent_of_the_mean_size": 15.9, "mean_absolute_difference_in_changes_between_members_as_percent_of_their_mean_size": 8.7}, "rev-vdW-DF2 against r²SCAN+rVV10": {"on_each_member's_sign": {"agree": 3, "disagree": 0}, "on_each_pair's_order": {"agree": 3, "disagree": 0}, "mean_difference": 0.117, "mean_absolute_difference_as_percent_of_the_mean_size": 6.1, "mean_absolute_difference_in_changes_between_members_as_percent_of_their_mean_size": 34.8}, "RPBE against r²SCAN+rVV10": {"on_each_member's_sign": {"agree": 3, "disagree": 0}, "on_each_pair's_order": {"agree": 2, "disagree": 0, "too_close_to_tell": 1}, "mean_difference": 1.37, "mean_absolute_difference_as_percent_of_the_mean_size": 71.9, "mean_absolute_difference_in_changes_between_members_as_percent_of_their_mean_size": 69.6}}}]}